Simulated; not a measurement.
{"formula": "Al7BN8", "space_group": "Cm", "property": "point defect", "of": {"defect": "N on Al's site", "site": ["Al", "4b", 0.2637, 0.2519, 0.5113]}, "method": {"name": "r²SCAN supercell at one k-point, searched from several starting structures in PBEsol, relaxed in VASP, given its energies by single points in our DFT code, corrected for its size, and set against HSE06's band edges, with VASP's changes of energy in a larger supercell of 240 atoms", "program": "VASP 6.6.1 for the supercells' structures, with our DFT code for their energies, our DFT code for the band edges and the permittivity, and pydefect 0.10.1 for the correction", "known_error": "This sort of defect wasn't checked systematically, but donors' levels deeper than 0.1 eV were 0.4 eV from measured ones on average, and anion vacancies' 0.6 eV; formation energies were 0.5 eV off for Schottky and Frenkel pairs, nearly all in halides, and a like calculation of neutral oxygen vacancies was 0.8 eV off; those tests had no larger supercell. All those tests but the oxygen vacancies' had VASP's energies for the supercells, and not our DFT code's. The cells weren't relaxed again in our DFT code, which would usually change the energies only slightly. A capture's relaxation and emission peak are more sensitive to that."}, "notes": ["The remaining notes are on the crystal's structure and ground state.", "The gap in r²SCAN is typically 20 to 30% too narrow, by our tests."], "caution": "Some of these results are doubtful; see the notes after them.", "values": {"host_band_gap_eV": 5.09, "stable_charges": null, "transition_levels": [{"charges": "+2/+1", "above_valence_band_eV": 1.93, "below_conduction_band_eV": 3.16}, {"charges": "+1/0", "above_valence_band_eV": 2.54, "below_conduction_band_eV": 2.55}, {"charges": "0/-1", "above_valence_band_eV": 2.74, "below_conduction_band_eV": 2.35}, {"charges": "-1/-2", "above_valence_band_eV": null, "below_conduction_band_eV": null}], "formation_energy_with_fermi_level_at_valence_band_top_eV": {"+2": 3.47, "+1": 5.4, "0": 7.94, "-1": 10.68, "-2": 15.02}, "formation_energy_with_fermi_level_in_mid_gap_eV": 7.94, "growth_for_these_energies": {"favours_the_defect": "most", "chemical_potentials_from_elements_at_0_K_eV": {"N": -1.03, "Al": -2.23}, "in_equilibrium_with": ["the phases into which the crystal would decompose, in its place", "N₂ gas at 1000 K and 1 bar", "solid BN from the Materials Project"]}, "opposite_growth": {"chemical_potentials_from_elements_at_0_K_eV": {"N": -2.76, "Al": -0.5}, "in_equilibrium_with": ["the phases into which the crystal would decompose, in its place", "elemental B", "solid AlN from the Materials Project"], "adds_to_formation_energy_eV": 3.46}, "unpaired_electrons": {"+2": 0, "+1": 1, "0": 0, "-1": 1, "-2": 0}, "capture_of_a_carrier": {"charge_before": 1, "captures": "electron", "zero_phonon_line_eV": 2.55, "relaxation_energy_eV": 1.08, "mean_phonon_energy_meV": 74, "huang_rhys_factor": 14.6, "classical_barrier_to_nonradiative_capture_eV": 0.5, "emission_peak_if_radiative_eV": 1.47, "emission_width_at_300_K_eV": 0.7}}, "structure": {"cell": {"a": 9.765, "b": 6.091, "c": 7.182, "beta": 132.7}, "sites": [["Al", "2a", 0, 0, 0], ["Al", "2a", 0.0951, 0, 0.6771], ["Al", "2a", 0.5158, 0, 0.004], ["Al", "4b", 0.2637, 0.2519, 0.5113], ["Al", "4b", 0.3422, 0.2446, 0.1726], ["B", "2a", 0.5887, 0, 0.6741], ["N", "2a", 0.3235, 0, 0.0039], ["N", "2a", 0.4203, 0, 0.6709], ["N", "2a", 0.7938, 0, 0.9766], ["N", "2a", 0.9055, 0, 0.6749], ["N", "4b", 0.0727, 0.2707, 0.5221], ["N", "4b", 0.1504, 0.2458, 0.1743]], "relaxed_in": "r²SCAN", "starting_structure": "an ordered model of a disordered alloy, made by putting other elements into a structure from the Materials Project or the Crystallography Open Database and relaxing it with the learned potential PET-OMat"}, "ground_state": {"method": "r²SCAN", "program": "our DFT code", "energy_above_hull_meV_per_atom": 136, "magnetic_order": "none"}, "notes_on_the_results": {"notes": ["Charges from +2 to −2 were calculated, in a supercell of 96 atoms whose images lie 9.8 Å apart. There, at one mean-value k-point, away from Γ, VASP relaxed 90 defect structures with PBEsol, and then, with r²SCAN, the best at each charge that the defect held. A relaxation stops, often at its first step in the second functional, once it is predicted to gain under 4 meV more in the first or 8 meV in the second, and that gain is counted. One that runs out of steps may have up to 50 meV left. The size correction (after Kumagai and Oba) uses a static permittivity of 8.9 to 9.6 by axis. Each of three sites of Al had its own search through the charges. The numbers here are for the site Al4, on which the defect costs least in r²SCAN, to within 0.05 eV, at a charge of 0. Of the five sites that Al has, only three were calculated.", "Aligned by the mean electrostatic potential, HSE06's valence-band top lies 0.67 eV below r²SCAN's, and its conduction-band bottom 0.06 eV above r²SCAN's, whose gap is 4.35 eV with the supercell's settings. Unless it is said below, a deep level stays put while those edges move, so its depth changes by that edge's shift.", "The formation energies and levels are from single points in our DFT code with r²SCAN, at the same k-point, on the structures that VASP relaxed: the perfect cell's and the defect's at charges of +2, +1, 0, −1 and −2. The elements' energies are our DFT code's too, as the chemical potentials are. The structures, the spins, the orbitals that decide which states count, the changes in the larger supercell and the relaxation that follows a capture are VASP's. So are r²SCAN's own gap and band edges above, and the energy by which the perfect crystal traps a carrier, which therefore compares only roughly with the energies here. Any other structure's energy is VASP's, plus the two codes' difference at the nearest of those charges.", "With r²SCAN, VASP also relaxed the states that are stable or nearly so in a larger supercell, of 240 atoms whose images lie 14.4 Å apart, and corrected them likewise. That changed their energies by −0.06 eV at +2, +0.10 eV at +1, 0.00 eV at 0, +0.03 eV at −1 and −0.07 eV at −2. The results include those changes, while the structures, the relaxation that follows a capture and any other state's energy are the first cell's. A still larger cell might move (+2/+1) and (−1/−2) by up to as much again, either way.", "At a charge of +2, it has 3 N at 1.31 to 1.45 Å, where Al had 4 N at 1.84 to 1.92 Å (of which 1 N is now 2.43 Å away), and lies 0.6 Å off the site, and one N atom has moved 0.8 Å off its site. At a charge of +1, with one unpaired electron and 61% of the atoms' spin on one N, it has 3 N at 1.37 to 1.46 Å, where Al had 4 N at 1.84 to 1.92 Å (of which 1 N is now 2.67 Å away), and lies 0.4 Å off the site. At a charge of 0, it has 3 N at 1.50 to 1.58 Å, where Al had 4 N at 1.84 to 1.92 Å (of which 1 N is now 2.65 Å away), and lies 0.3 Å off the site. At a charge of −1, with one unpaired electron and 75% of the atoms' spin on one N, it has 2 N at 1.45 Å, where Al had 4 N at 1.84 to 1.92 Å (of which 2 N are now 2.61 to 2.73 Å away), and lies 0.8 Å off the site. At a charge of −2, it has 2 N at 1.56 Å, where Al had 4 N at 1.84 to 1.92 Å (of which 2 N are now 2.73 to 2.89 Å away), and lies 1.0 Å off the site.", "These energies put the crystal 136 meV per atom above its competing phases of other formulas, so it is taken as level with them, which narrows the chemical potentials' range or fixes them.", "At a charge of +1 the defect can capture an electron from the conduction-band bottom, which frees 2.55 eV. The atoms then move, by 3.0 amu^½ Å in mass-weighted distance, and give 1.08 eV to phonons, so the emission peaks at 1.47 eV. Of that relaxation, 0.24 eV is the correction for the cell's size, mostly for the ions' polarisation beyond it. The motion and its forces are only those within the cell. By the forces that set off that motion, the phonons' mean energy is 74 meV, and so the Huang–Rhys factor is 15. That makes the band 0.67 eV wide at half its height in the cold, and 0.70 eV at 300 K. The two states' parabolas cross 0.50 eV up, which is the classical barrier to capture without light. Any error in HSE06's gap passes into these energies. Stiff modes rule the phonons' mean energy, so the Huang–Rhys factor is a lower bound. The electron is taken from its band's edge, though by this method it first traps itself in this crystal, by perhaps 0.32 eV, which would lower the zero-phonon line by as much. In our tests in GaN, this method's emission peaks were 0.15 to 0.9 eV too low.", "The levels on the other sites are only for information, and are from r²SCAN's energies in the first supercell, counted from HSE06's valence-band top. On Al5 it costs 0.31 eV more in mid-gap. On Al3 it costs 0.73 eV more in mid-gap.", "A separate search, for the crystal's doping limits, found this defect lower in the first supercell, with a formation energy at the valence-band top of 17.24 eV at a charge of −3 and 22.57 eV at −4 (for a charged state, that is VASP's energy plus the two codes' difference in this study), though perhaps on another site. So a stable charge or a level may be missing or wrong here.", "N₂ is taken as no richer than at 1000 K and 1 bar, and all else is at 0 K. No growth is in equilibrium with so unstable a crystal. Its own atoms' chemical potentials are on average 0.14 eV higher than those that are used, and one element's may be several times that, which would shift the formation energies, but not the levels.", "The charge 0 is stable by only 0.10 eV, which is within this method's error, so it may not be stable at all. Only the nearest neighbours are listed, so longer bonds may be left out. An element's sites are numbered in the order in which the structure lists them. HSE06 often makes so wide a gap too narrow, by a few tenths of an eV or, in the widest, by over 2 eV, so levels may lie further from one edge or both than is given, and one just inside the true gap may be missed. The edges' error also passes into the formation energies of charged states, and of those with a shallow or localised carrier.", "At some charges this defect may have a lower structure than the one that is described here, on this site or another. So the values that this is likeliest to change aren't given, and the others are for the structures that were found."]}, "run_times": {"this_property": ["Our DFT code, r²SCAN single point, 7 runs: from 10 s (16 atoms, 4×4×4 k-mesh) to 40 s (96 atoms, 1 k-point, spin-polarised, charged cell) on 4 vCPUs, summing to 2.7 min.", "Our DFT code, HSE06 single point (16 atoms, 32 k-points): 18 s on 16 vCPUs (AMD EPYC).", "Our DFT code, r²SCAN single point with band energies (16 atoms, 108 k-points, bands at 4 k-points): 11 s on 4 vCPUs (AMD EPYC).", "Our DFT code, r²SCAN DFPT Γ-point phonons, permittivity and Born charges with their ground state (16 atoms, 4×4×4 k-mesh, further k-points of its own for the field's response): 24 s on 16 vCPUs (AMD EPYC).", "pydefect, finite-size charge corrections, 83 runs: 1 to 4 s each on 4 vCPUs, summing to 3.0 min.", "Its runs, timed or not, include those on the perfect crystal, and any on an element, but not those behind its hull of competing phases."]}}